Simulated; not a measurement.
{"formula": "KSn2Br5", "space_group": "I4/mcm", "property": "effective masses", "method": {"name": "r²SCAN+rVV10 without spin–orbit coupling or phonons, as the bare bands' conductivity masses, averaged over each edge's carriers at 300 K", "program": "The DFT code and BoltzTraP2 26.3.1", "known_error": "In our tests against HSE06 with spin–orbit coupling, r²SCAN's mean masses were 8% off for the electrons of 12 semiconductors and 13% off for the holes of nine, which were mostly too light."}, "notes": ["A carrier's mass is the harmonic mean over directions.", "The distance to the next band is the least at one k-point, among the states within 0.1 eV of the edge.", "Spin–orbit coupling on its heavy atoms can change the masses markedly.", "Coordinates of k are in the reciprocal axes of the conventional cell.", "The remaining notes are on the crystal's structure and ground state.", "The gap of a halide in r²SCAN+rVV10 is typically 25 to 35% too narrow, by our tests."], "structure": {"cell": {"a": 8.284, "c": 14.345}, "sites": [["K", "4a", 0, 0, 0.25], ["Sn", "8h", 0.1746, 0.6746, 0], ["Br", "4c", 0, 0, 0], ["Br", "16l", 0.162, 0.662, 0.3609]], "relaxed_in": "r²SCAN+rVV10", "starting_structure": "a calculated one from the Materials Project"}, "values": {"electron_mass_mₑ": 0.43, "electron_masses_by_direction_mₑ": {"in the ab plane": 0.29, "along c": 49}, "electron_density_of_states_mass_mₑ": 1.0, "effective_density_of_conduction_states_at_300_K_per_cm3": 2.7e+19, "conduction_bottom_at": "zone-boundary point k = (0, 0, 1)", "distance_to_the_next_conduction_band_eV": 0.36, "hole_mass_mₑ": 1.8, "hole_masses_by_direction_mₑ": {"in the ab plane": 2.0, "along c": 1.5}, "hole_density_of_states_mass_mₑ": 4.0, "effective_density_of_valence_states_at_300_K_per_cm3": 2e+20, "valence_top_at": "near k = (0.3, 0.3, 1)", "distance_to_the_next_valence_band_eV": 0.01}, "ground_state": {"method": "r²SCAN+rVV10", "program": "dft", "energy_above_hull_meV_per_atom": 0, "magnetic_order": "none"}, "run_times": {"this_property": ["r²SCAN+rVV10 single point with band energies, 6 runs (16 atoms, 3×3×3 k-mesh): from 7 s (bands at 18 k-points) to 27 s (bands at 320 k-points) on 16 vCPUs (AMD EPYC), summing to 1.9 min.", "r²SCAN+rVV10 single point with band energies (16 atoms, 3×3×3 k-mesh, bands at 1 k-point): 8 s on 4 vCPUs (AMD EPYC).", "BoltzTraP2, band interpolation and Boltzmann transport (16 atoms, 6 bands, 599 irreducible k-points): 11 s on 4 vCPUs (AMD EPYC).", "Together these used 31 vCPU-minutes."]}}